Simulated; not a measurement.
{"material": "WSe₂ on In₂Se₃-oct", "family": "stacked monolayers of unlike semiconductors", "design": {"first": "In2Se3-oct", "second": "WSe2"}, "what": "The band offsets of one monolayer on another. The barrier for an electron is the second sheet's conduction edge less the first's, and for a hole the first's valence edge less the second's. Where a sheet's two faces are of different elements, the one named last faces the other sheet. A polar sheet's free structure may be given either way up. No sheet's stability was tested. Structures are Cartesian, in Å.", "method": "Each free sheet is relaxed in r²SCAN+rVV10 within its structure type, after a rough relaxation in PBEsol. Its band edges against the vacuum are HSE06's, with r²SCAN's shift by spin–orbit coupling. A slightly strained common cell, relaxed in r²SCAN+rVV10, adds the dipole that joining makes. It stands for a twisted or incommensurate stack, on which the spacing and binding depend. The sheets' mixing of states and screening of each other are left out, as are excitons, and an alloy is one ordered cell. All is in VASP, without spin polarisation.", "check_against_measurements": {"summary": "No barrier for electrons was scored against a measurement in this family. Five between dichalcogenides of Mo, W or Pt were missed by 0.07 eV on average (Baranowski 2017, Li 2021, Catanzaro 2023, Zhao 2024, Zhang 2025). The one that was found for another sheet, from MoS₂ into BN, is converted from two measurements for holes that disagree (Xing 2020, Huberich 2026), and the calculation is 1.3 eV under their mean. The barrier for holes failed its check, mostly through doubtful measurements that it missed by up to 2.8 eV, as from WSe₂ into SnS₂ (Zribi 2019). It was 0.4 to 0.5 eV too small into BN from three dichalcogenides (Ulstrup 2019, Sushko 2020, Magorrian 2022), and 0.4 too large from MoSe₂ into PbI₂ (Xiao 2020). From WS₂ into GaS it is 0.97 eV, against 0.58 for stoichiometric GaS and 0.92 for a sulphur-poor film (Lu 2021). The least change below is a guess from those misses. No binding energy was checked.", "properties": {"barrier for electrons": {"bar": "unchecked", "least_change_taken_as_resolved": "0.6 eV"}}, "failed": {"barrier for holes": "an error in a change of 1.12 eV, against a bar of 0.35 and 1.07 for predicting no change, mostly through three doubtful measurements among nine"}}, "caution": "Some of these results are doubtful; see the notes after them.", "first": {"name": "In2Se3-oct", "formula": "In2Se3", "structure_type": "the polar α form, whose octahedral In is nearer the other sheet for oct, and whose tetrahedral In for tet", "edges_against_the_facing_vacuum_eV": {"r2SCAN": {"valence": -6.705, "conduction": -5.499}, "HSE06": {"valence": -6.989, "conduction": -5.432}, "HSE06_with_spin_orbit_shift": {"valence": -6.934, "conduction": -5.43}}, "edges_in_this_cell's_zone": ["Γ", "Γ"], "gap_eV": 1.504, "least_direct_gap_eV": 1.504, "vacuum_rise_from_far_to_facing_side_eV": 1.433, "before_relaxing": {"symbols": ["Se", "In", "Se", "In", "Se"], "cell": [[4.0348, 0.0, 0.0], [-2.0174, 3.494239, 0.0], [0.0, 0.0, 20.217328]], "positions": [[0.0, 0.0, 7.0], [0.0, 2.329493, 8.199109], [0.0, 2.329493, 10.819109], [2.0174, 1.164746, 12.018218], [0.0, 0.0, 13.217328]]}, "relaxed": {"symbols": ["Se", "In", "Se", "In", "Se"], "cell": [[4.032916, 0.0, 0.0], [-2.016458, 3.492607, 0.0], [0.0, 0.0, 20.744168]], "positions": [[0.0, 0.0, 7.0], [-0.0, 2.328405, 8.237844], [-0.0, 2.328405, 10.748834], [2.016458, 1.164202, 12.42927], [0.0, 0.0, 13.744168]]}}, "second": {"name": "WSe2", "formula": "WSe2", "structure_type": "trigonal prisms, like MoS₂", "edges_against_the_facing_vacuum_eV": {"r2SCAN": {"valence": -5.308, "conduction": -3.622}, "HSE06": {"valence": -5.493, "conduction": -3.472}, "HSE06_with_spin_orbit_shift": {"valence": -5.248, "conduction": -3.527}}, "edges_in_this_cell's_zone": ["K", "K"], "gap_eV": 1.72, "least_direct_gap_eV": 1.72, "vacuum_rise_from_far_to_facing_side_eV": -0.0, "before_relaxing": {"symbols": ["Se", "W", "Se"], "cell": [[3.3667, 0.0, 0.0], [-1.68335, 2.915648, 0.0], [0.0, 0.0, 17.362545]], "positions": [[-0.0, 1.943765, 7.0], [0.0, 0.0, 8.681272], [-0.0, 1.943765, 10.362545]]}, "relaxed": {"symbols": ["Se", "W", "Se"], "cell": [[3.304491, 0.0, 0.0], [-1.652245, 2.861773, 0.0], [0.0, 0.0, 17.333978]], "positions": [[-0.0, 1.907849, 7.0], [-0.0, 0.0, 8.666989], [-0.0, 1.907849, 10.333978]]}}, "alignment": "type II or III, which this method doesn't settle. In the free sheets the conduction edge of In₂Se₃-oct is 0.18 eV below the valence edge of WSe₂, and with the dipole it is 0.07 eV above", "barriers_from_first_into_second_eV": {"electron": 1.647, "hole": -1.431}, "stack": {"principal_strains": [[-0.0076, -0.0076], [0.0078, 0.0078]], "spacing_A": 3.483, "rigid_binding_meV_per_A2": 15.53, "rise_of_second_sheet_by_the_dipole_eV": -0.256, "before_relaxing": {"symbols": ["Se", "In", "Se", "In", "Se", "Se", "In", "Se", "In", "Se", "Se", "In", "Se", "In", "Se", "Se", "In", "Se", "In", "Se", "Se", "In", "Se", "In", "Se", "Se", "In", "Se", "In", "Se", "Se", "In", "Se", "In", "Se", "Se", "In", "Se", "In", "Se", "Se", "In", "Se", "In", "Se", "Se", "W", "Se", "Se", "W", "Se", "Se", "W", "Se", "Se", "W", "Se", "Se", "W", "Se", "Se", "W", "Se", "Se", "W", "Se", "Se", "W", "Se", "Se", "W", "Se", "Se", "W", "Se", "Se", "W", "Se", "Se", "W", "Se", "Se", "W", "Se"], "cell": [[12.006983, 0.0, 0.0], [-6.003491, 10.398351, 0.0], [0.0, 0.0, 27.354146]], "positions": [[0.0, 0.0, 7.0], [0.0, 2.310745, 8.237844], [0.0, 2.310745, 10.748834], [2.001164, 1.155372, 12.42927], [0.0, 0.0, 13.744168], [-2.001164, 3.466117, 7.0], [-2.001164, 5.776862, 8.237844], [-2.001164, 5.776862, 10.748834], [0.0, 4.621489, 12.42927], [-2.001164, 3.466117, 13.744168], [-4.002327, 6.932234, 7.0], [-4.002327, 9.242979, 8.237844], [-4.002327, 9.242979, 10.748834], [-2.001163, 8.087606, 12.42927], [-4.002327, 6.932234, 13.744168], [4.002328, 0.0, 7.0], [4.002328, 2.310745, 8.237844], [4.002328, 2.310745, 10.748834], [6.003492, 1.155372, 12.42927], [4.002328, 0.0, 13.744168], [2.001164, 3.466117, 7.0], [2.001164, 5.776862, 8.237844], [2.001164, 5.776862, 10.748834], [4.002328, 4.621489, 12.42927], [2.001164, 3.466117, 13.744168], [0.0, 6.932234, 7.0], [1e-06, 9.242979, 8.237844], [1e-06, 9.242979, 10.748834], [2.001164, 8.087606, 12.42927], [0.0, 6.932234, 13.744168], [8.004656, 0.0, 7.0], [8.004656, 2.310745, 8.237844], [8.004656, 2.310745, 10.748834], [10.00582, 1.155372, 12.42927], [8.004656, 0.0, 13.744168], [6.003492, 3.466117, 7.0], [6.003492, 5.776862, 8.237844], [6.003492, 5.776862, 10.748834], [8.004656, 4.621489, 12.42927], [6.003492, 3.466117, 13.744168], [4.002328, 6.932234, 7.0], [4.002328, 9.242979, 8.237844], [4.002328, 9.242979, 10.748834], [6.003492, 8.087606, 12.42927], [4.002328, 6.932234, 13.744168], [6.775299, 5.502487, 20.354146], [7.237106, 7.368858, 18.687157], [6.775299, 5.502487, 17.020168], [7.698913, 2.302995, 20.354146], [8.16072, 4.169366, 18.687157], [7.698913, 2.302995, 17.020168], [2.619036, 9.501853, 20.354146], [9.084334, 0.969873, 18.687157], [2.619036, 9.501853, 17.020168], [3.54265, 6.30236, 20.354146], [4.004457, 8.168732, 18.687157], [3.54265, 6.30236, 17.020168], [4.466264, 3.102868, 20.354146], [4.928071, 4.969239, 18.687157], [4.466264, 3.102868, 17.020168], [-0.613613, 10.301726, 20.354146], [5.851685, 1.769746, 18.687157], [-0.613613, 10.301726, 17.020168], [0.310001, 7.102234, 20.354146], [0.771808, 8.968605, 18.687157], [0.310001, 7.102234, 17.020168], [1.233615, 3.902741, 20.354146], [1.695422, 5.769112, 18.687157], [1.233615, 3.902741, 17.020168], [2.157229, 0.703248, 20.354146], [2.619035, 2.569619, 18.687157], [2.157229, 0.703248, 17.020168], [-2.922649, 7.902107, 20.354146], [-2.460842, 9.768478, 18.687157], [-2.922649, 7.902107, 17.020168], [-1.999035, 4.702614, 20.354146], [-1.537228, 6.568985, 18.687157], [-1.999035, 4.702614, 17.020168], [10.931563, 1.503122, 20.354146], [-0.613614, 3.369493, 18.687157], [10.931563, 1.503122, 17.020168], [5.851685, 8.70198, 20.354146], [0.31, 0.17, 18.687157], [5.851685, 8.70198, 17.020168]]}, "relaxed": {"symbols": ["Se", "In", "Se", "In", "Se", "Se", "In", "Se", "In", "Se", "Se", "In", "Se", "In", "Se", "Se", "In", "Se", "In", "Se", "Se", "In", "Se", "In", "Se", "Se", "In", "Se", "In", "Se", "Se", "In", "Se", "In", "Se", "Se", "In", "Se", "In", "Se", "Se", "In", "Se", "In", "Se", "Se", "W", "Se", "Se", "W", "Se", "Se", "W", "Se", "Se", "W", "Se", "Se", "W", "Se", "Se", "W", "Se", "Se", "W", "Se", "Se", "W", "Se", "Se", "W", "Se", "Se", "W", "Se", "Se", "W", "Se", "Se", "W", "Se", "Se", "W", "Se"], "cell": [[12.006983, 0.0, 0.0], [-6.003491, 10.398351, 0.0], [0.0, 0.0, 27.578699]], "positions": [[0.000176, 0.000163, 7.000539], [-1e-06, 2.310999, 8.252964], [0.00048, 2.310922, 10.762931], [2.000781, 1.153445, 12.444747], [0.00089, 0.001213, 13.780003], [10.005778, 3.466142, 7.000823], [-2.002022, 5.776361, 8.253211], [-2.00116, 5.77694, 10.762236], [-0.000399, 4.61915, 12.440572], [10.007105, 3.459894, 13.776527], [-4.002662, 6.932065, 7.001066], [-4.002468, 9.242815, 8.2528], [-4.002595, 9.242776, 10.762992], [-2.004155, 8.08843, 12.441551], [-4.003706, 6.93072, 13.778031], [4.002321, -8.6e-05, 7.001132], [4.003717, 2.310643, 8.254286], [4.003434, 2.31025, 10.762776], [6.002338, 1.155615, 12.443426], [3.997941, -0.00071, 13.77774], [2.001832, 3.466019, 7.001346], [2.00162, 5.776663, 8.253177], [2.000787, 5.77722, 10.762563], [4.003931, 4.621209, 12.442078], [2.007862, 3.463887, 13.77073], [-0.000256, 6.93208, 7.001197], [0.000142, 9.243506, 8.253096], [-0.000167, 9.242233, 10.762336], [2.001331, 8.089562, 12.44019], [-0.003863, 6.929153, 13.763061], [8.00436, 0.000399, 7.000931], [8.004105, 2.31153, 8.254384], [8.004345, 2.31139, 10.762476], [10.00711, 1.155054, 12.44474], [7.999373, 0.004253, 13.774205], [6.003506, 3.466164, 7.0], [6.003361, 5.775842, 8.254321], [6.002802, 5.776548, 10.76279], [8.004812, 4.621614, 12.443727], [6.006141, 3.468135, 13.778481], [4.002431, 6.932368, 7.001315], [4.002111, 9.243634, 8.252934], [4.002269, 9.243864, 10.762857], [6.005245, 8.089942, 12.444288], [4.005788, 6.93963, 13.769253], [6.774872, 5.503535, 20.570561], [7.238037, 7.368424, 18.910536], [6.774012, 5.501202, 17.251772], [7.698791, 2.30135, 20.569824], [8.160386, 4.169876, 18.912841], [7.70109, 2.302929, 17.250596], [2.621576, 9.502365, 20.573886], [9.084497, 0.968491, 18.911729], [2.622795, 9.494945, 17.260425], [3.54439, 6.301274, 20.576316], [4.005991, 8.165639, 18.916703], [3.537764, 6.296805, 17.266463], [4.465958, 3.101587, 20.570717], [4.927853, 4.967034, 18.91449], [4.461989, 3.10193, 17.253111], [-0.613987, 10.303901, 20.571707], [5.852222, 1.769909, 18.910712], [-0.608299, 10.300323, 17.255475], [0.309549, 7.103934, 20.578699], [0.774593, 8.970051, 18.919984], [0.314098, 7.104342, 17.272992], [1.231954, 3.900029, 20.575336], [1.694316, 5.768283, 18.924407], [1.227412, 3.906817, 17.264061], [2.156167, 0.702671, 20.56852], [2.617181, 2.569228, 18.913223], [2.156008, 0.704724, 17.249664], [-2.923773, 7.904583, 20.571339], [-2.459832, 9.770274, 18.911031], [-2.918329, 7.905344, 17.253969], [-1.99938, 4.703193, 20.573467], [-1.536999, 6.57168, 18.919001], [-1.998979, 4.710005, 17.258449], [10.931519, 1.501747, 20.569826], [-0.616815, 3.370255, 18.91547], [10.930398, 1.504466, 17.250809], [5.853487, 8.701737, 20.569605], [0.308958, 0.169473, 18.908674], [5.851459, 8.6978, 17.25098]]}}, "notes_on_the_results": {"warnings": ["Whatever its alignment is said to be, the junction has next to no gap, by HSE06's or r²SCAN's edges or at the k-points of the strained stack. Electrons can then cross between the sheets, which the stack's coarse k-mesh counts badly, so the dipole, the barriers and the type of alignment are unreliable."]}, "run_times": ["r²SCAN+rVV10 relaxation of a free sheet in VASP, on 8×8 k-points (5 atoms): 721 s on 16 vCPUs (AMD EPYC).", "r²SCAN and HSE06 bands of a free sheet in VASP, on 12×12 k-points (5 atoms): 525 s on 16 vCPUs (Intel Xeon).", "r²SCAN bands of a free sheet with spin–orbit coupling in VASP, on 24×24 k-points (5 atoms): 746 s on 16 vCPUs (AMD EPYC).", "r²SCAN+rVV10 relaxation of a free sheet in VASP, on 10×10 k-points (3 atoms): 314 s on 16 vCPUs (Intel Xeon).", "r²SCAN and HSE06 bands of a free sheet in VASP, on 18×18 k-points (3 atoms): 209 s on 16 vCPUs (Intel Xeon).", "r²SCAN bands of a free sheet with spin–orbit coupling in VASP, on 36×36 k-points (3 atoms): 575 s on 16 vCPUs (AMD EPYC).", "r²SCAN+rVV10 search for the stack's spacing in VASP, on 2×2 k-points (84 atoms): 4,883 s on 60 vCPUs (AMD EPYC).", "r²SCAN+rVV10 relaxation of the stack in VASP, on 2×2 k-points (84 atoms): 2,370 s on 60 vCPUs (AMD EPYC).", "r²SCAN+rVV10 energy and dipole of the stack in VASP, on 2×2 k-points (84 atoms): 1,202 s on 60 vCPUs (AMD EPYC).", "r²SCAN+rVV10 energy and dipole of the stack's lower sheet in VASP, on 2×2 k-points (45 atoms): 1,160 s on 60 vCPUs (AMD EPYC).", "r²SCAN+rVV10 energy and dipole of the stack's upper sheet in VASP, on 2×2 k-points (39 atoms): 379 s on 60 vCPUs (Intel Xeon)."]}